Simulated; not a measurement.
{"formula": "Na2SrThSe4", "space_group": "P2/m", "property": "spin–orbit splittings at the band edges", "method": {"name": "r²SCAN with spin–orbit coupling", "program": "dft", "known_error": "In our tests on 11 semiconductors with no atom heavier than tellurium, r²SCAN's split-off energies were typically 5% under the measured ones (in Carrier and Wei, arXiv:cond-mat/0403409), while its gaps are usually too narrow, and its spin splittings have had only one test against measurement (Sakano et al., arXiv:1205.3005)."}, "notes": ["The bands, and so the gap, were made self-consistent with spin–orbit coupling, with no atom moved.", "The crystal has an inversion, which with time reversal keeps every level twofold, so no band's spins are split.", "The remaining notes are on the crystal's structure and ground state.", "The gap in r²SCAN+rVV10 is typically 20 to 30% too narrow, by our tests."], "values": {"r²SCAN_gap_without_the_coupling_eV": 2.37, "r²SCAN_gap_with_the_coupling_eV": 2.28, "valence_top_at": "Γ", "conduction_bottom_at": "Γ", "valence_spin_splitting_meV": 0, "valence_spin_splitting_coefficient_α_eV_Å": 0, "conduction_spin_splitting_meV": 0, "conduction_spin_splitting_coefficient_α_eV_Å": 0}, "structure": {"cell": {"a": 7.274, "b": 4.33, "c": 7.502, "beta": 109.66}, "sites": [["Na", "1a", 0, 0, 0], ["Na", "1f", 0, 0.5, 0.5], ["Sr", "1e", 0.5, 0.5, 0], ["Th", "1g", 0.5, 0, 0.5], ["Se", "2m", 0.2584, 0, 0.7354], ["Se", "2n", 0.26, 0.5, 0.2672]], "relaxed_in": "r²SCAN+rVV10", "starting_structure": "a calculated one from the Alexandria database"}, "ground_state": {"method": "r²SCAN+rVV10", "program": "dft", "energy_above_hull_meV_per_atom": 24, "magnetic_order": "none"}, "notes_on_the_results": {"notes": ["Without the coupling, neither edge is a threefold level that lies clear of the other bands, so no split-off energy is given."]}, "run_times": {"this_property": ["r²SCAN single point, 2 runs (8 atoms): 10 s (48 k-points) and 19 s (168 k-points) on 4 vCPUs (AMD EPYC).", "r²SCAN single point with band energies, 2 runs (8 atoms, 48 k-points): 14 s (bands at 31 k-points) and 23 s (bands at 109 k-points) on 4 vCPUs (AMD EPYC).", "r²SCAN+SOC single point with band energies (8 atoms, 48 k-points, with a search for the band edges over many further k-points): 16 s on 16 vCPUs (AMD EPYC).", "Together these used 8.7 vCPU-minutes."]}}